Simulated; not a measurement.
{"formula": "Sr3Ag2Fe2O5S2", "space_group": "I4/mmm", "property": "effective masses", "method": {"name": "r²SCAN without spin–orbit coupling or phonons, as the bare bands' conductivity masses, averaged over each edge's carriers at 300 K", "program": "The DFT code and BoltzTraP2 26.3.1"}, "notes": ["A carrier's mass is the harmonic mean over directions.", "The distance to the next band is the least at one k-point, among the states within 0.1 eV of the edge.", "The masses are averaged over magnetic domains.", "The moments are held in their order, which a real crystal may have lost at 300 K. Another order, even of nearly the same energy, can halve or double a heavy mass.", "Values are capped at 50 mₑ. A heavier mass is only rough, and the interpolation's noise can make it far too light.", "The remaining notes are on the crystal's structure and ground state.", "r²SCAN can choose the wrong magnetic order, or give one to a crystal that really has none."], "caution": "Some of these results are doubtful; see the notes after them.", "values": {"electron_mass_mₑ": 22, "electron_masses_by_direction_mₑ": {"in the ab plane": 16, "along c": "over 50"}, "electron_density_of_states_mass_mₑ": 28, "effective_density_of_conduction_states_at_300_K_per_cm3": 3.6e+21, "distance_to_the_next_conduction_band_of_its_spin_eV": 0.0, "hole_mass_mₑ": 1.4, "hole_masses_by_direction_mₑ": {"in the ab plane": 0.94, "along c": "over 50"}, "hole_density_of_states_mass_mₑ": 5.8, "effective_density_of_valence_states_at_300_K_per_cm3": 3.5e+20, "distance_to_the_next_valence_band_of_its_spin_eV": 0.0}, "structure": {"cell": {"a": 3.954, "c": 27.646}, "sites": [["Ag", "4d", 0, 0.5, 0.25], ["Sr", "2a", 0, 0, 0], ["Sr", "4e", 0, 0, 0.1339], ["Fe", "4e", 0, 0, 0.4325], ["O", "2b", 0, 0, 0.5], ["O", "8g", 0, 0.5, 0.0766], ["S", "4e", 0, 0, 0.3157]], "relaxed_in": "r²SCAN", "starting_structure": "a calculated one from the Alexandria database"}, "ground_state": {"method": "r²SCAN", "program": "dft", "energy_above_hull_meV_per_atom": 27, "magnetic_order": "antiferromagnetic"}, "notes_on_the_results": {"notes": ["Electrons: 15.5 mₑ in the ab plane and 120 along c, with a harmonic mean of 21.9. Their density-of-states mass, with all bands and valleys, is 27.6 mₑ. Two bands of one spin meet at the edge, to within 5 meV.", "Holes: 0.94 mₑ in the ab plane and 510 along c, with a harmonic mean of 1.41. Their density-of-states mass, with all bands and valleys, is 5.81 mₑ. At the edge's own wavevector, the next band of its spin lies 0.01 eV lower. Among the states within 0.1 eV of the edge, that vertical distance falls to zero.", "HSE06 puts a band edge in another valley, so the masses may differ from these.", "The magnetic cell is twice as large as the crystal's primitive cell. That folds the bands, so the next band can be the same one, brought from another wavevector.", "A check of the slopes at some points suggests that the interpolation makes the electrons about 9% too light.", "The remaining notes are on the crystal's structure and ground state.", "Without a U, the gap in r²SCAN of a compound with moments on an open d shell can be several times too narrow."], "on_the_method": {"known_error": "We have no test on magnets or on bands as narrow as its electrons', whose masses depend strongly on the functional, and whose real carriers often hop as small polarons."}}, "run_times": {"this_property": ["r²SCAN single point with band energies, 7 runs (28 atoms, 100 k-points, spin-polarised): from 27 s (bands at 2 k-points) to 2.5 min (bands at 320 k-points) on 16 vCPUs (AMD EPYC), summing to 11 min.", "BoltzTraP2, band interpolation and Boltzmann transport (28 atoms, 24 bands, 692 irreducible k-points): 20 s on 4 vCPUs (AMD EPYC).", "Together these used 2.9 vCPU-hours."]}}